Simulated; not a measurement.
{"formula": "La5In", "space_group": "Cmmm", "property": "optical response and colour of a metal", "method": {"name": "r²SCAN", "program": "dft", "known_error": "In our tests on 21 metals, its reflectance near 633 nm missed the measured one by 4 percentage points in the median, but by 19 to 28 in copper, TiN and AuAl₂, and in an earlier test by 38 in VN."}, "notes": ["The spectrum is that of independent particles, without local fields or spin–orbit coupling. The free electrons' damping isn't calculated, but taken as 0.1 eV. The transitions between bands are smeared by 0.1 eV, and their lifetimes, which would smooth peaks and dips, are left out.", "A reflectance is a flat surface's at normal incidence, and the colour is that of its mirror reflection in daylight. They and ε are means over polarisations. The film is free-standing and has that mean ε, and the sunlight is AM1.5G. The sphere is far smaller than the wavelength, and a value for a range is a mean over photon energy.", "r²SCAN misplaces the f levels of La, so the transitions from or to them are unreliable.", "The lowest plasmon is taken as the first energy at which ε₁ rises through zero with an ε₂ under 2, or under 5 if that zero is sharp. The strongest peak of energy loss can lie far higher. Over 8 eV ε₁ often grazes zero, so the plasmon can be many eV wide, and another zero could have counted. Its energy hasn't been tested against measurement."], "structure": {"cell": {"a": 5.029, "b": 16.082, "c": 5.066}, "sites": [["La", "2a", 0, 0, 0], ["La", "4i", 0, 0.3445, 0], ["La", "4j", 0, 0.167, 0.5], ["In", "2c", 0.5, 0, 0.5]], "relaxed_in": "r²SCAN", "starting_structure": "a calculated one from the Alexandria database"}, "values": {"unscreened_plasma_energy_of_free_electrons_eV": 3.35, "least_unscreened_plasma_energy_over_polarisations_eV": 3.2, "polarisation_of_plasmon_and_onset": "along a", "lowest_plasmon_eV": 9.8, "interband_onset_eV": null, "reflectance_percent": {"450 nm": 67, "550 nm": 72, "633 nm": 72, "650 nm": 72}, "permittivity_at_633_nm": {"ε1": -17, "ε2": 22}, "interband_ε2": {"0.5 eV": 113, "0.75 eV": 65, "1 eV": 56, "1.25 eV": 50, "1.5 eV": 36, "2 eV": 21, "3 eV": 7.7, "5 eV": 4.7}, "plasmonic_quality_−ε1/ε2_at_633_nm": 0.77, "colour_CIELAB": {"L*": 88, "a*": -1, "b*": 3, "C*": 4}, "sunlight_absorbed_by_an_opaque_piece_percent": 29, "daylight_through_a_10_nm_film_percent": 22, "width_of_hyperbolic_range_eV": 0.0, "absorption_of_a_small_sphere_in_water_um2_per_um3": {"400 to 700 nm": 17, "700 to 1350 nm": 3.2}, "mean_interband_ε2_from_800_to_2500_nm": 59}, "ground_state": {"method": "r²SCAN", "program": "dft", "energy_above_hull_meV_per_atom": 39, "magnetic_order": "none"}, "notes_on_the_results": {"notes": ["The free electrons' plasma energy is 3.35 eV (3.6 along a, 3.3 along b and 3.2 along c). The plasmon is given for light polarised along a, where the crystal conducts best. With the transitions between bands, the lowest plasmon lies at 9.80 eV, where that polarisation's ε₁ rises through zero and ε₂, with the free electrons' part, is 0.53.", "For light polarised along a, the ε₂ of the transitions between bands is already over 1 at 0.3 eV, the lowest energy that is looked at, so no onset is given. A clear window, in which it stays under 1 just above the plasmon, is looked for only where the plasmon lies under 5 eV.", "At 633 nm, depending on the polarisation, it reflects 72% along a, 75% along b and 69% along c, a contrast of 6 points.", "The absorption of a small sphere of it in water has no strong, clear peak between 0.5 and 5 eV, but rises to 116 μm² per μm³ by 5 eV. The sphere's plasmon needs ε₁ near −3.5 and a small ε₂."]}, "run_times": {"this_property": ["r²SCAN single point with independent-particle optics (6 atoms, 288 k-points, 151 bands, k·p interpolation between the k-points): 97 s on 4 vCPUs (AMD EPYC)."]}}